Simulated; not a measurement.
{"formula": "VRhGa", "space_group": "P-62m", "property": "electric field gradients and quadrupole couplings", "method": {"name": "r²SCAN", "program": "dft", "known_error": "In our tests on 74 crystals, none a known magnet or with a U, 83 quadrupole couplings lay typically 10% from the measured ones, but small ones can be far off, and in four salts with nearly degenerate d orbitals Fe's Mössbauer splittings were mostly 1.6 to 3 times too large."}, "notes": ["The gradients are for atoms at rest. Vzz is the tensor's principal value of largest size. A coupling is the size of eQVzz/h, for the isotope's tabulated quadrupole moment Q (Stone, IAEA, INDC(NDS)-0833, 2021). A site's number counts its element's sites in the structure's order.", "The gradients are those of the magnetic state, whose order, uneven filling of the orbitals or slight distortion can give a site a gradient or an asymmetry that the structure's symmetry forbids. Where it makes a site's atoms differ, the largest is given. An NQR line leaves out the hyperfine field of that order, which would split it."], "caution": "Some of these results are doubtful; see the notes after them.", "values": {"sites": {"V": {"Vzz_1e21_V_per_m2": 3.82, "asymmetry": 0.5, "isotope": "51V", "quadrupole_coupling_size_MHz": 4.81, "highest_NQR_line_MHz": 1.0}, "Rh1": {"Vzz_1e21_V_per_m2": 0.55, "asymmetry": 0.0}, "Rh2": {"Vzz_1e21_V_per_m2": 1.78, "asymmetry": 0.0}, "Ga": {"Vzz_1e21_V_per_m2": 8.21, "asymmetry": 0.13, "Vzz_axis": "along c (towards a neighbouring Ga)", "isotope": "69Ga", "quadrupole_coupling_size_MHz": 34.0, "highest_NQR_line_MHz": 17.0}}}, "structure": {"cell": {"a": 7.213, "c": 2.775}, "sites": [["V", "3f", 0.3615, 0, 0], ["Rh", "1a", 0, 0, 0], ["Rh", "2d", "1/3", "2/3", 0.5], ["Ga", "3g", 0.6983, 0, 0.5]], "relaxed_in": "r²SCAN", "starting_structure": "a calculated one from the Open Quantum Materials Database"}, "ground_state": {"method": "r²SCAN", "program": "dft", "energy_above_hull_meV_per_atom": 42, "magnetic_order": "antiferromagnetic"}, "notes_on_the_results": {"notes": ["By Löwdin's projections, Ga's p orbital along the axis of Vzz holds 0.73 electrons, and the two across it 0.92 each on average. These counts move charge from anions to cations, so they compare only between sites with like neighbours, and to about 0.03 electron. In our tests an imbalance of under 0.2 electron followed the gradient poorly.", "At V, Rh1 and Rh2, a coarser mesh of k-points may change the gradient by up to a quarter, or by 0.04 × 10²¹ V/m² where it is small.", "The remaining notes are on the crystal's structure and ground state.", "Only some starts reach its moments, and DFT often gives such a metal moments that the real one lacks, so this one's may not be real."]}, "run_times": {"this_property": ["r²SCAN single point with electric field gradients, 2 runs (18 atoms, spin-polarised): 3.5 min (441 k-points) and 6.7 min (972 k-points) on 16 vCPUs (Intel Xeon).", "r²SCAN single point (18 atoms, 441 k-points, spin-polarised): 68 s on 16 vCPUs (AMD EPYC).", "Together these used 3.0 vCPU-hours."]}}